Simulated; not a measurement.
{"defect": "a vacancy of O", "passivant": "F", "place": "5.0 Å into the amorphous Al₂O₃ from interface 1, β-Ga₂O₃(-201) under amorphous Al₂O₃", "stack": "amorphous Al₂O₃ on β-Ga₂O₃(-201)", "series": ["the passivants of one O vacancy (at O270, a vacancy of O) in a stack of amorphous Al₂O₃ on β-Ga₂O₃(-201), by the passivant", "F at the O vacancy of amorphous Al₂O₃ in a stack of amorphous Al₂O₃ on β-Ga₂O₃(-201), by its depth at interface 1, β-Ga₂O₃(-201) under amorphous Al₂O₃"], "model": "The clean cell has 270 atoms and is 10.6 × 10.6 Å in the plane. It repeats 14 Å of β-Ga₂O₃ and 11 Å of amorphous Al₂O₃, with no vacuum. The periodic stack has 14 Å of β-Ga₂O₃(-201), at its own lattice, and 11 Å of amorphous Al₂O₃, with two abrupt interfaces and no hydrogen. The glass was melted and quenched between the crystal's faces, with springs to keep the crystal whole, on the learned potential NEP89, and then annealed on the learned potential PET-MAD, while a restraint kept the layers from polarising along the normal. This one was chosen from 8 that r²SCAN relaxed, by their energies, gaps, built-in fields and odd coordinations. r²SCAN aged it by keeping whichever of 350 local disturbances lowered it, and relaxed its atoms and its period. It keeps a mean in-plane tension of 4 GPa, the interfaces' own included. It is one model of many possible local structures. The Al₂O₃ has partly ordered, following the crystal, with its O in five planes, so it is no true glass, though its band edges are taken as the glass's.", "method": "Plane-wave PAW DFT in our DFT code, with waves that fade out about a cutoff of 510 eV and end at 561, the one k-point (¼, ¼, ¼) and 0.01 eV of Gaussian smearing. The meta-GGA r²SCAN and the screened hybrid HSE06 each relaxed all the atoms, at a fixed lattice. The learned potential PET-MAD, which knows no charge, relaxed 52 starts of the bare defect and 92 with the passivant, and proposed their forms. Rough neutral single points, and then the relaxed states' orbitals, suggested which charges could be stable with the Fermi level between about 0.4 and 5.8 eV on HSE06's scale below. No charge past ±4 was tried, nor past ±2 in a cell that differs from the clean one only by an O atom or an added H. r²SCAN relaxed the likeliest forms, and any that were built by rule, with the charge +2, +1 or 0 when bare and +1 or 0 with the passivant. In each charge that the bare defect or the passivated one held, it also relaxed any new form among the lowest two that another learned potential found from those forms and 32 or more distortions. For the bare and the passivated defect that search had two rounds, whose starts and forms are counted together, repeats included. The second had more and other distortions, and handed up to twice as many forms to r²SCAN. HSE06 relaxed the lowest of them, and further starts. Each charge's lowest state was then solved again with a free spin and a search for lower electronic states. A charge counts only if it stays at the defect, and its periodic images are removed by this study's own solution of Komsa and Pasquarello's model for layered dielectrics. The single points are only of the charges that HSE06 holds. So small a cell can't show a shallow level. A layer's band edges are calculated apart, in the same functional on a k-mesh, and lined up by the potential at its inner atoms. They are the bulk material's, and lack a thin layer's confinement, though a monolayer's are those of the lone sheet. A crystal's have r²SCAN's shift from spin–orbit coupling, which nothing else has, and a glass's lie in the tails of its bands. No energy has vibrations or temperature.", "known_errors": "Against 10 measured activation energies of H₂'s reaction with dangling bonds and of the H's loss, with zero-point terms, HSE06 was 0.35 eV off on average (16% of their size). That missed our marks, but beat predicting no change between like cases. The others' mean misses were: HISS 0.36 eV (17%), r²SCAN 0.39 eV (18%). At the Si and Ge of a channel, its barriers counted from H₂ in the gas were on average 0.33 eV too low (21%), and its energies to free an H atom 0.48 eV too high (18%). Some of the measured barriers count from H₂ dissolved in the oxide, which could move that first error by 0.1 eV (6%) either way. Those are all in Si, SiGe, SiC or SiO₂, and no other material's, passivant's or step's energy was checked. r²SCAN's anharmonic X–H stretches were on average 2.6% from 12 measured ones, some of them on free surfaces. That failed our check, as it did no better between like cases than predicting no change. Against 10 measured levels of dangling bonds at Si and SiC under SiO₂, HSE06 was 0.58 eV off on average (28% of the gap). That failed our check, as it did no better between like cases than predicting no change. On Si its +1/0 levels were on average 0.31 eV too low (28%), and its 0/−1 levels 0.13 eV too high (12%). On SiC those of a C adatom over a second-layer C, which may not be the measured centre, were 2.01 eV too high (62%). Against 46 measured levels of main-group defects in bulk crystals, placed in the middle of such stacks' channels, HSE06 gave a value for 43, and was 0.13 eV off on average (7% of the gap). That missed our marks, but beat predicting no change between like cases. Against 24 measured levels of transition metals placed likewise, HSE06 was 0.18 eV off on average (13% of the gap). That passed our check. Against 9 measured levels in insulators, which are less surely assigned, HSE06 gave a value for 7, and was 0.54 eV off on average (8% of the insulator's calculated gap), mostly too low. That missed our marks, but beat predicting no change between like cases. Against 36 measured valence offsets at insulators, HSE06 was 0.73 eV off on average (36% of their size), mostly too low. That missed our marks, but beat predicting no change between like cases. HSE06's isotropic hyperfine couplings were a median of 22% from 9 measured ones. That missed our marks, but beat predicting no change between like cases. This stack's HSE06 barrier for holes from β-Ga₂O₃ into amorphous Al₂O₃, as a mean over its interfaces, is 0.77 eV (14% of the latter layer's calculated gap) under the median of 3 laboratories' measurements, which span 0.8 eV. A 4×4 k-mesh moved r²SCAN's formation energies of seven defects by up to 0.03 eV (about 1%) in a stack on Si that is 12 Å wide, and a Si vacancy's by 0.18 eV (about 5%) in one of 11 Å. The search for forms had one round unless the method says two, and it can miss a lower one, above all in a glass. After one round, a harder search put some charge over 0.1 eV lower in r²SCAN in 18 of 70 random defects, by 0.55 eV on average (19% of those formation energies) and up to 1.3. After two, a third round did so in 8 of 50 others, by 0.47 eV on average (23% of those formation energies) and up to 1.0. A state with fewer than two unpaired electrons had our DFT code's light search for lower electronic states, and its standard one lowered none of 180 such states. In 139 defects, VASP's r²SCAN levels on the same structures differed by 0.02 eV on average (0.8% of the first layer's HSE06 gap). In 73 cases drawn at random, a wider search from another seed found a passivated form over 0.1 eV lower in r²SCAN for 21, by up to 3.44 eV (74% of its binding energy). In 69 cases, VASP's r²SCAN binding energy on the same structures differed by 0.03 eV on average (0.5%).", "notes": ["The lone interstitial: In HSE06's charge −1 it brings the new bonds Al167–F271, Al186–F271 and Al197–F271. Charge +2 and +1 is lower in part of the gap, with holes in a new bond between two of the stack's anions beside the F.", "In HSE06 the valence band of amorphous Al₂O₃ reaches into the gap of β-Ga₂O₃, to 0.68 eV, so a level or a Fermi level under that lies in that band.", "Bare: No vacancy was annealed. An ionic glass can close up around an ionised one, so charge +2 may reach lower forms, which would raise its levels. In two bulk cells of amorphous IGZO, anneals gained 0.5 to 0.9 eV, though much of that may have been the glass's own ageing.", "Bare: The defect may have further levels in its own layer's wider gap, since a charge whose orbital lies in the bands of β-Ga₂O₃ can't be kept on it here.", "Bare: At a level outside the gap of β-Ga₂O₃, one of the two charges would in time give its carrier to those bands. It stays at the defect here, since this thin cell's gap is wider or its own atoms hold it.", "With the passivant: Other charges were tried only in r²SCAN, which gave none that HSE06 took up. This cell can't show a shallow level.", "With the passivant: The defect may have further levels in its own layer's wider gap, since a charge whose orbital lies in the bands of β-Ga₂O₃ can't be kept on it here."], "conventions": "Edges, levels and orbitals count from each functional's own valence edge of β-Ga₂O₃, where that layer comes nearest to the bare defect, though a lone interstitial inside that layer counts from the edge at its own place. A built-in field makes that edge vary with depth, which moves any energy that changes the charge. A binding energy is what it takes to remove the passivant, and a reaction energy is negative where passivation gives energy off. An energy at an edge or at mid-gap has the Fermi level there in β-Ga₂O₃, and each defect in its lowest held charge. Atoms keep their numbers in the clean stack, added ones follow those, and z runs across the layers. Each near atom is at its periodic image nearest the defect, so a bond may cross the cell's edge. An IAO charge is an atom's charge in our DFT code's intrinsic atomic orbitals.", "band_edges_eV": {"HSE06": {"β-Ga₂O₃": {"valence": 0.0, "conduction": 4.19}, "amorphous Al₂O₃": {"valence": 0.68, "conduction": 6.11}}, "HISS": {"β-Ga₂O₃": {"valence": 0.0, "conduction": 5.35}, "amorphous Al₂O₃": {"valence": 0.73, "conduction": 7.24}}, "TASK": {"β-Ga₂O₃": {"valence": 0.0, "conduction": 4.22}, "amorphous Al₂O₃": {"valence": 0.72, "conduction": 6.83}}, "r²SCAN": {"β-Ga₂O₃": {"valence": 0.0, "conduction": 3.02}, "amorphous Al₂O₃": {"valence": 0.66, "conduction": 5.03}}, "G₀W₀ from HSE06, in the bulk crystal, on HSE06's scale, with no like correction to the defect's levels": {"known_error": "G₀W₀'s edges aren't shown to be better than the hybrids'. It has no vertex terms or vibrations, its gap of Si is 1.41 eV, or 26% over the 1.12 measured at room temperature, and a start from r²SCAN made seven crystals' gaps 6 to 15% narrower.", "β-Ga₂O₃": {"valence": -1.09, "conduction": 4.38}}}, "binding_energy_eV": {"against a free F atom": {"with both in charge +1": {"HSE06": 7.04, "HISS": 7.24, "r²SCAN": 7.32}, "at the valence edge": {"HSE06": 2.05, "HISS": 1.52, "r²SCAN": 3.22}, "at mid-gap": {"HSE06": 4.14, "HISS": 4.19, "r²SCAN": 4.73}, "at the conduction edge": {"HSE06": 6.24, "HISS": 6.7, "r²SCAN": 6.24}}, "against interstitial F, as found at one place 5.2 Å into the amorphous Al₂O₃": {"at the valence edge, with that as the fluoride ion": {"HSE06": 2.47, "r²SCAN": 2.5}, "at mid-gap, with that as the fluoride ion": {"HSE06": 2.47, "r²SCAN": 2.5}, "at the conduction edge, with that as the fluoride ion": {"HSE06": 2.47, "r²SCAN": 2.5}, "at the valence edge, with that in its lowest charge, which in HSE06 is +2": {"HSE06": -3.24}}}, "reaction_energy_at_mid-gap_eV": {"exchanging atoms with F₂ molecules": {"HSE06": -3.36, "HISS": -3.55, "r²SCAN": -3.88}, "from HF, giving off 1/2 H₂": {"r²SCAN": -1.06}}, "effect on the gap of β-Ga₂O₃": {"bare, it has the charge +2 across the gap, as a fixed charge or an ionised donor; with the passivant, it has the charge +1 across the gap, as a fixed charge or an ionised donor": ["HSE06", "r²SCAN"], "bare, it has a deep level in the gap; with the passivant, it has the charge +1 across the gap, as a fixed charge or an ionised donor": ["HISS"]}, "lowest_held_charges_as_the_Fermi_level_rises_through_that_gap": {"bare": {"HSE06": ["+2"], "HISS": ["+2", "0"], "TASK": ["+2"], "r²SCAN": ["+2"]}, "passivated": {"HSE06": ["+1"], "HISS": ["+1"], "r²SCAN": ["+1"]}}, "charge_transition_levels_eV": {"bare": {"+2/+1, which are never the lowest together in HSE06": {"HSE06": 4.99, "HISS": 5.72, "TASK": 4.81, "r²SCAN": 4.1}, "+2/0": {"HSE06": 4.53, "HISS": 5.27, "TASK": 4.26, "r²SCAN": 3.7}, "+1/0, which are never the lowest together in HSE06": {"HSE06": 4.06, "HISS": 4.82, "TASK": 3.71, "r²SCAN": 3.29}}, "passivated": "No deep level was found."}, "agreement_of_the_functionals": {"spread_of_the_binding_energy_at_mid-gap": "0.59 eV, or 14% of HSE06's binding energy", "all_give_the_reaction_with_the_elements_one_sign": true, "all_give_one_effect_on_the_gap": false}, "bare_at_mid-gap_in_HSE06": [{"charge": "+2", "net_spin_moment_mu_B": 0, "atoms": [{"atom": "Al166", "bonds_angstrom": {"O205": 1.729, "O250": 1.741, "O202": 1.803, "O263": 1.811}, "bond_angles_degrees": [97.0, 106.6, 108.2, 108.5, 113.9, 121.4], "iao_charge": 1.33, "iao_charge_in_the_clean_stack": 1.34}, {"atom": "Al163", "bonds_angstrom": {"O246": 1.778, "O231": 1.82, "O260": 1.853, "O250": 1.921}, "bond_angles_degrees": [91.8, 92.4, 95.2, 108.0, 130.2, 145.4], "iao_charge": 1.36, "iao_charge_in_the_clean_stack": 1.34}, {"atom": "Al162", "bonds_angstrom": {"O211": 1.795, "O230": 1.811, "O231": 1.847, "O262": 1.888}, "bond_angles_degrees": [86.0, 93.0, 100.9, 107.2, 132.8, 145.8], "iao_charge": 1.39, "iao_charge_in_the_clean_stack": 1.34}, {"atom": "Al191", "bonds_angstrom": {"O200": 1.788, "O244": 1.798, "O256": 1.835, "O263": 1.895}, "bond_angles_degrees": [92.1, 95.8, 96.5, 108.8, 116.1, 146.5], "iao_charge": 1.36, "iao_charge_in_the_clean_stack": 1.32}, {"atom": "O250", "bonds_angstrom": {"Al166": 1.741, "Al163": 1.921, "Al181": 1.997}, "bond_angles_degrees": [106.0, 116.4, 137.0], "iao_charge": -0.87, "iao_charge_in_the_clean_stack": -0.89}, {"atom": "Al196", "bonds_angstrom": {"O244": 1.784, "O224": 1.786, "O201": 1.788, "O262": 1.804}, "bond_angles_degrees": [95.9, 101.3, 105.3, 107.3, 119.1, 129.6], "iao_charge": 1.34, "iao_charge_in_the_clean_stack": 1.32}, {"atom": "O263", "bonds_angstrom": {"Al166": 1.811, "Al155": 1.831, "Al191": 1.895}, "bond_angles_degrees": [105.4, 118.9, 128.1], "iao_charge": -0.88, "iao_charge_in_the_clean_stack": -0.9}], "distances_across_the_defect_angstrom": {"Al166–Al163": 2.93, "Al163–Al162": 3.25, "Al166–Al162": 4.58}, "new_bonds_angstrom": {"Al163–O250": 1.92, "Al165–O232": 2.12, "Al166–O263": 1.81}, "broken_bonds_angstrom": {"Al191–O250": 3.01, "Al196–O263": 3.13}, "largest_move_of_a_host_atom_angstrom": {"within 5 Å": 0.94, "beyond": 0.41}, "included_correction_for_periodic_images_eV": 0.29}], "passivated_in_HSE06": [{"charge": "+1", "net_spin_moment_mu_B": 0, "atoms": [{"atom": "F271", "bonds_angstrom": {"Al163": 1.851, "Al162": 1.948}, "bond_angles_degrees": [100.2], "iao_charge": -0.5}, {"atom": "Al196", "bonds_angstrom": {"O262": 1.794, "O224": 1.804, "O201": 1.804, "O244": 1.812}, "bond_angles_degrees": [97.4, 98.3, 107.5, 109.3, 122.4, 123.9], "iao_charge": 1.34, "iao_charge_in_the_clean_stack": 1.32}, {"atom": "O263", "bonds_angstrom": {"Al155": 1.78, "Al166": 1.81, "Al191": 1.949}, "bond_angles_degrees": [91.8, 126.3, 137.7], "iao_charge": -0.89, "iao_charge_in_the_clean_stack": -0.9}], "new_bonds_angstrom": {"Al162–F271": 1.95, "Al163–F271": 1.85, "Al166–O263": 1.81}, "broken_bonds_angstrom": {"Al196–O263": 3.06}, "largest_move_of_a_host_atom_angstrom": {"within 5 Å": 0.82, "beyond": 0.32}, "included_correction_for_periodic_images_eV": 0.08, "near_atoms_angstrom": {"F271": [0.0, 0.0, 0.0], "Al163": [0.15, 1.68, -0.76], "Al162": [-1.44, -0.73, -1.08], "O231": [-1.24, 1.03, -1.71], "O250": [1.85, 0.2, -1.94], "Al166": [2.67, 0.01, -0.41], "O260": [-0.74, 2.57, 0.54], "O211": [-0.42, -1.83, -2.09], "O202": [2.28, 1.61, 0.38], "O230": [-1.82, -2.2, -0.04], "O258": [0.87, 1.08, 2.7], "O205": [2.79, -1.3, 0.72], "O259": [-2.54, -0.43, 1.84], "Al170": [-0.36, 2.34, 2.26], "Al181": [-1.36, -2.9], "O246": [1.02, 3.1, -1.44], "O248": [0.74, -3.44, 0.77], "O262": [-3.47, -0.46, -1.55], "O263": [4.29, 0.17, -1.2], "Al191": [3.53, 1.12, -2.72], "O201": [-2.54, 0.44, -3.93], "Al155": [-4.71, 0.02, -0.39], "Al196": [-4.05, -0.27, -3.24], "O224": [-4.78, -1.82, -3.8], "O244": [5.17, 0.84, -3.68]}}], "higher_forms_with_the_passivant": {"charge +1": {"r²SCAN": [{"eV_higher": 0.43, "net_spin_moment_mu_B": 0, "new_bonds_angstrom": {"Al163–F271": 1.86, "Al166–F271": 1.79}}, {"eV_higher": 0.49, "net_spin_moment_mu_B": 0, "new_bonds_angstrom": {"Al162–F271": 2.03, "Al163–O232": 1.92, "Al166–F271": 1.77}}]}}, "charges_tried_and_not_held_with_the_passivant": {"r²SCAN": {"0": "an electron lay in the stack's own empty states, wholly or in part"}}, "run_times": ["r²SCAN relaxation in our DFT code, 30 runs (269 to 271 atoms): 60 to 954 s each on 16 vCPUs (AMD EPYC, AMD EPYC 9755, AMD EPYC 9R45, Intel Xeon, Intel Xeon 6975P-C, Intel Xeon Platinum 8488C).", "search of the defect's forms with the learned potential PET-MAD, 6 runs (269 to 271 atoms): 307 to 470 s each on 16 vCPUs (AMD EPYC, Intel Xeon).", "r²SCAN single point with a search for lower states in our DFT code, 3 runs (270 to 271 atoms): 108 to 770 s each on 16 vCPUs (AMD EPYC, Intel Xeon).", "r²SCAN rough single points on the proposed forms in our DFT code, 18 runs (269 to 271 atoms): 46 to 938 s each on 16 vCPUs (AMD EPYC, AMD EPYC 9755, Intel Xeon, Intel Xeon 6975P-C, Intel Xeon Platinum 8488C).", "r²SCAN relaxation in our DFT code, 18 runs (269 to 270 atoms): 10 to 21 s each on one H100.", "relaxations with a learned potential, and not DFT, 12 runs (269 to 271 atoms): 8 to 21 s each on one shared H100.", "r²SCAN single point with a search for lower states in our DFT code, 4 runs (269 to 270 atoms): 11 to 15 s each on one H100.", "HSE06 relaxation in our DFT code, 7 runs (270 to 271 atoms): 278 to 3,979 s each on 16 vCPUs (AMD EPYC, Intel Xeon, Intel Xeon 6975P-C).", "HSE06 single point with a search for lower states in our DFT code, 5 runs (270 to 271 atoms): 558 to 1,816 s each on 32 vCPUs (AMD EPYC, AMD EPYC 9755, Intel Xeon).", "HSE06 relaxation in our DFT code, 5 runs (269 to 270 atoms): 14 to 22 s each on one H100.", "HSE06 single point with a search for lower states in our DFT code, 4 runs (269 to 270 atoms): 35 to 39 s each on one H100.", "HISS single point with a search for lower states in our DFT code, 4 runs (269 to 270 atoms): 49 to 52 s each on one H100.", "HISS single point with a search for lower states in our DFT code (270 atoms): 734 s on 32 vCPUs (AMD EPYC).", "TASK single point with a search for lower states in our DFT code, 3 runs (269 atoms): 12 to 15 s each on one H100.", "TASK single point with a search for lower states in our DFT code (270 atoms): 107 s on 16 vCPUs (AMD EPYC)."]}